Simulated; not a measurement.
{"formula": "K3ReO2(CN)4", "space_group": "P-1", "property": "lattice thermal conductivity", "of": {"temperature_K": 600}, "method": {"name": "the phonons' Boltzmann equation with three-phonon, four-phonon and isotope scattering, and wave-like tunnelling between branches, on forces from r²SCAN", "program": "The DFT code, phono3py 4.13 and FourPhonon 1.3, with our own scripts for the force constants", "known_error": "In our tests near 300 K, some in PBEsol, crystals that were too anharmonic for this method or had imaginary modes came out at 0.3 to 4 times the measured value."}, "notes": ["An element's sites are numbered in the order in which the structure lists them.", "Wavevectors q are in the reciprocal axes of the conventional cell.", "The values leave out spin–orbit coupling.", "The remaining notes are on the crystal's structure and ground state.", "The gap in r²SCAN is typically 20 to 30% too narrow, by our tests."], "caution": "Some of these results are doubtful; see the notes after them.", "values": {"conductivity_W_per_m_K": null}, "structure": {"cell": {"a": 6.315, "b": 6.968, "c": 7.45, "alpha": 107.87, "beta": 110.14, "gamma": 104.72}, "sites": [["K", "1a", 0, 0, 0], ["K", "2i", 0.4588, 0.6648, 0.3032], ["Re", "1g", 0, 0.5, 0.5], ["C", "2i", 0.1007, 0.4022, 0.7487], ["C", "2i", 0.3259, 0.7935, 0.6712], ["O", "2i", 0.1608, 0.3643, 0.3897], ["N", "2i", 0.1549, 0.3421, 0.8808], ["N", "2i", 0.4914, 0.0521, 0.2532]], "relaxed_in": "r²SCAN", "starting_structure": "a measured one from the Crystallography Open Database"}, "ground_state": {"method": "r²SCAN", "program": "dft", "energy_above_hull_meV_per_atom": 126, "magnetic_order": "none"}, "notes_on_the_results": {"notes": ["The conductivity isn't settled, since at 600 K the calculated widths of its phonons are on average 68.1% of their frequencies, counting none as over 100%, and we trust this perturbation theory only up to 8%. Without four-phonon scattering, whose calculated rates are unsure once they are so high, the mean width would be 8.7%. The fitted force constants give no imaginary phonon.", "The solution itself came to 1.42 W/(m K), as a mean over directions. That and the figures below may be far off, and count as no values. In our tests, crystals that were too anharmonic mostly came out at 0.4 to 0.9 times their measured conductivities, but CuI at 4 times. The force constants were fitted to the forces in 142 randomly displaced supercells, with Born charges found by perturbation theory with r²SCAN.", "By direction, the solution came to 0.94 W/(m K) along a, 1.55 along b and 1.52 along c, and its principal values are 0.37, 1.73 and 2.17. The lowest lies 37° from a.", "The heat capacity is 1.90 MJ/(m³ K). In displacements as large as classical thermal motion's, the cubic forces are 26% of the harmonic ones. The strongest bonds set that figure, which says little of a loosely held atom. Over all the modes, most of which carry little heat, the phonons' widths are on average 68.1% of their frequencies, and would be 8.7% without four-phonon scattering. Four-phonon collisions make 67% of the scattering of those that carry the heat.", "Half of the heat is carried by phonons below 29 cm⁻¹, and nine tenths below 117, in a spectrum that reaches 2189 and whose widest gap runs from 893 to 2156. Half is carried by free paths of over 2.1 nm, in modes that hold 0.60% of the heat capacity. Half is carried by phonons that are faster than 1.8 km/s, and half by those that live longer than 0.99 ps. These medians follow whichever modes still carry the heat, so more scattering can raise them. Those figures are of the mean over directions. In the worst one, half of the heat is carried by modes that hold 0.44% of the heat capacity, and the carriers' velocities have a median component that way of 1.3 km/s, and their lifetimes a median of 0.99 ps. In the best, those are 0.33%, 1.4 km/s and 1.0 ps.", "By frequency, in steps of 100 cm⁻¹ from zero, the shares of the heat are 89, 4, 2, 0, 0, 0, 0 and 5%. By branch, counted from the lowest at each wavevector, the first 6 carry 23, 28, 29, 3, 2 and 2%, and the other 36 together 13%.", "These are the 8 modes with the largest shares of the heat on this mesh of 567 wavevectors, each with its number of equivalent wavevectors, its frequency, speed and lifetime, and their joint share: branch 3 at q = (0, 1/9, 0), ×2, 20 cm⁻¹, 3.6 km/s, 2.9 ps, 3.5%; branch 3 at q = (1/9, −1/9, 0), ×2, 21 cm⁻¹, 3.0 km/s, 3.4 ps, 3.0%; branch 3 at q = (1/9, 0, 0), ×2, 25 cm⁻¹, 3.5 km/s, 2.4 ps, 2.9%; branch 3 at q = (1/9, 0, −1/7), ×2, 24 cm⁻¹, 3.2 km/s, 2.1 ps, 2.3%; branch 2 at q = (1/9, −1/9, 0), ×2, 14 cm⁻¹, 2.1 km/s, 5.4 ps, 2.2%; branch 2 at q = (0, 1/9, 0), ×2, 12 cm⁻¹, 2.1 km/s, 4.7 ps, 1.9%; branch 2 at q = (0, 0, 1/7), ×2, 15 cm⁻¹, 1.9 km/s, 4.3 ps, 1.6%; branch 3 at q = (0, 0, 1/7), ×2, 26 cm⁻¹, 3.3 km/s, 1.4 ps, 1.6%. The modes nearest Γ also stand for the longer waves that the mesh misses, so their shares, and those of the lowest frequencies, depend on the mesh. The four-phonon rates are sampled at random, so the lifetime and share of a mode that is scattered mostly that way can be far off.", "It would be 21% higher without four-phonon scattering, the same with one isotope of each element, and the same by relaxation times. Tunnelling between modes gives 93% of it, or 1.3 W/(m K), which is left out of the shares of the heat above. In grains of 100 nm, whose walls scatter every phonon, it is 1.42 W/(m K), or 100% as much. That includes 1.3 W/(m K) of tunnelling, which was calculated again with the walls' scattering added to the modes' widths. Of the heat in those grains, tunnelling aside, half is carried below 29 cm⁻¹ and nine tenths below 124, and the lowest three branches carry 80%. With tunnelling, the conductivity within such a grain is 0.93 W/(m K) along a, 1.55 along b and 1.52 along c. Tunnelling isn't calculated again for the mean values without four-phonon scattering and with one isotope of each element, but is held at 1.3 W/(m K).", "By the fitted force constants, the lowest optical mode at Γ is 78 cm⁻¹, with 73% of its kinetic energy on K (60% on K1 and 13% on K2) and 14% on N (14% on N2); and the lowest mode of the waves that double the cell, at q = (1/2, 0, 1/2), is 33 cm⁻¹, with 54% of its kinetic energy on Re, 14% on N (12% on N1), 14% on K (14% on K2) and 11% on C. Under 40 cm⁻¹ the fit can be off by tens of cm⁻¹, and can hide a weak instability. A mode can be low because its atoms are heavy, so these shares needn't show which atom is held most loosely.", "At 600 K its phonons are strongly damped. Heat then also shifts their frequencies, which is left out, and can change the value by a third or more. The widths and the four-phonon share may be too high, and the conductivity too low, since the crystal has stiff bonds, with phonons up to 2189 cm⁻¹, and where such bonds swing, as in a molecular ion, this method can overstate four-phonon scattering.", "A separate calculation of its harmonic spectrum, by frozen waves, found no imaginary mode at its own wavevectors.", "The remaining notes are on the crystal's structure and ground state.", "Learned potentials relaxed some other structures of this formula and put them higher, and DFT didn't calculate them, so one may still be lower."]}, "run_times": {"this_property": ["Drawing of randomly displaced supercells: 1 s on 4 vCPUs (AMD EPYC).", "r²SCAN single point, 96 runs: from 10 s (42 atoms, 2 k-points) to 28 s (56 atoms, 4 k-points) on 4 vCPUs, summing to 29 min.", "r²SCAN single point, 50 runs: from 5 s (70 atoms, 4 k-points) to 40 s (42 atoms, 12 k-points) on 16 vCPUs, summing to 9.6 min.", "r²SCAN DFPT permittivity and Born charges with their ground state (14 atoms, 72 k-points, further k-points of its own for the field's response): 15 s on 16 vCPUs (Intel Xeon).", "phono3py and FourPhonon, phonon Boltzmann transport with three-phonon scattering and randomly sampled four-phonon processes, after a fit of force constants to given forces (14 atoms, 567 three-phonon q-points): 7.7 min on 16 vCPUs (Intel Xeon).", "Together these used 6.6 vCPU-hours."]}}